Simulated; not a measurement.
{"formula": "LaScMg6", "space_group": "P4/mmm", "property": "plasma frequency and Fermi velocity", "method": {"name": "r²SCAN", "program": "The DFT code and BoltzTraP2 26.3.1", "known_error": "In our tests on 28 metals, its plasma frequencies missed the measured ones by 13% in the median and were mostly too high, most of all in the magnets Fe and FeSn, at 1.7 and 2.6 times the measured."}, "notes": ["BoltzTraP2 interpolated the bands from 1673 irreducible k-points. The sums over the Fermi surface are at 300 K, without spin–orbit coupling. The plasma frequency is Drude's, unscreened. All electrons are taken to have one mean free path λ, which isn't calculated. Correlations that make electrons heavier are left out."], "caution": "The crystal's structure or ground state is in some doubt; see the notes after the results.", "values": {"plasma_frequency_eV": 3.3, "rms_fermi_velocity_1e5_m_per_s": 3.28, "resistivity_times_mean_free_path_1e-16_ohm_m2": 16.8, "lowest_plasma_frequency_eV": 3.22, "highest_plasma_frequency_eV": 3.47, "resistivity_times_mean_free_path_along_best_axis_1e-16_ohm_m2": 15.9, "resistivity_times_mean_free_path_along_worst_axis_1e-16_ohm_m2": 17.3}, "structure": {"cell": {"a": 4.931, "c": 8.395}, "sites": [["La", "1a", 0, 0, 0], ["Sc", "1b", 0, 0, 0.5], ["Mg", "1c", 0.5, 0.5, 0], ["Mg", "1d", 0.5, 0.5, 0.5], ["Mg", "4i", 0, 0.5, 0.2701]], "relaxed_in": "r²SCAN", "starting_structure": "a calculated one from the Alexandria database"}, "ground_state": {"method": "r²SCAN", "program": "dft", "energy_above_hull_meV_per_atom": 75, "magnetic_order": "none"}, "notes_on_the_results": {"notes": ["The plasma frequency is 3.22 eV in the ab plane and 3.47 along c, with a root mean square of 3.30. On their own k-mesh, these sums have 0.99 states per eV and atom at the Fermi level.", "The resistivity times λ is 17.3 × 10⁻¹⁶ Ω m² in the ab plane and 15.9 along c, with a harmonic mean of 16.8.", "The remaining notes are on the crystal's structure and ground state.", "Another structure of this formula, one from OQMD in space group P4/mmm too but with its atoms arranged differently, lies 51 meV per atom below the crystal."]}, "run_times": {"this_property": ["r²SCAN single point with band energies, 2 runs (8 atoms, 216 k-points): 20 s (bands at 50 k-points) and 27 s (bands at 108 k-points) on 4 vCPUs (Intel Xeon).", "r²SCAN single point with band energies, 7 runs (8 atoms, 216 k-points): from 7 s (bands at 320 k-points) to 42 s (bands at 1,673 k-points) on 16 vCPUs, summing to 1.7 min.", "BoltzTraP2, band interpolation and Boltzmann transport, 5 runs (8 atoms, 7 bands): from 3 s (50 irreducible k-points) to 19 s (1,673 irreducible k-points) on 4 vCPUs (Intel Xeon), summing to 37 s.", "Together these used 33 vCPU-minutes."]}}